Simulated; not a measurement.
{"formula": "Ni3Cr2V(PO4)6", "space_group": "R3", "property": "plasma frequency and Fermi velocity", "method": {"name": "r²SCAN+U (U = 2.4 eV on Ni, 1 eV on Cr and 1 eV on V)", "program": "The DFT code and BoltzTraP2 26.3.1", "known_error": "In our tests on 28 metals, its plasma frequencies missed the measured ones by 13% in the median and were mostly too high, most of all in the magnets Fe and FeSn, at 1.7 and 2.6 times the measured."}, "notes": ["BoltzTraP2 interpolated the bands from 226 irreducible k-points. The sums over the Fermi surface are at 300 K, without spin–orbit coupling. The plasma frequency is Drude's, unscreened. All electrons are taken to have one mean free path λ, which isn't calculated. Correlations that make electrons heavier are left out.", "These figures depend on the U, and this method can leave a real Mott insulator metallic.", "These are the figures of the magnetic order that is given, and can change much with that order.", "The remaining notes are on the crystal's structure and ground state.", "r²SCAN+U can choose the wrong magnetic order, or give one to a crystal that really has none."], "caution": "The crystal's structure or ground state is in some doubt; see the notes after the results.", "structure": {"cell": {"a": 8.517, "c": 19.822}, "sites": [["Ni", "3a", 0, 0, 0], ["Ni", "3a", 0, 0, 0.2152], ["Ni", "3a", 0, 0, 0.4987], ["Cr", "3a", 0, 0, 0.3598], ["Cr", "3a", 0, 0, 0.8559], ["V", "3a", 0, 0, 0.7087], ["P", "9b", -0.0029, 0.7013, 0.1069], ["P", "9b", 0.0346, 0.366, 0.2708], ["O", "9b", -0.0082, 0.7892, 0.1714], ["O", "9b", -0.0004, 0.8352, 0.7812], ["O", "9b", 0.0188, 0.1902, 0.6661], ["O", "9b", 0.0134, 0.1829, 0.292], ["O", "9b", 0.1433, 0.6892, 0.7108], ["O", "9b", 0.1477, 0.4528, 0.2104], ["O", "9b", 0.1639, 0.6762, 0.0944], ["O", "9b", 0.1661, 0.4868, 0.5934]], "relaxed_in": "r²SCAN+U (U = 2.4 eV on Ni, 1 eV on Cr and 1 eV on V)", "starting_structure": "a calculated one from the Materials Project"}, "values": {"plasma_frequency_eV": 0.38, "rms_fermi_velocity_1e5_m_per_s": 0.52, "resistivity_times_mean_free_path_1e-16_ohm_m2": 182, "lowest_plasma_frequency_eV": 0.36, "highest_plasma_frequency_eV": 0.43, "resistivity_times_mean_free_path_along_best_axis_1e-16_ohm_m2": 148, "resistivity_times_mean_free_path_along_worst_axis_1e-16_ohm_m2": 206, "spin_polarisation_of_current_percent": 100}, "ground_state": {"method": "r²SCAN+U", "program": "dft", "energy_above_hull_meV_per_atom": 114, "magnetic_order": "ferrimagnetic", "kind_of_order_is_decided_in_this_method": false}, "notes_on_the_results": {"notes": ["The plasma frequency is 0.36 eV in the ab plane and 0.43 along c, with a root mean square of 0.38.", "The resistivity times λ is 206 × 10⁻¹⁶ Ω m² in the ab plane and 148 along c, with a harmonic mean of 182.", "The mean plasma frequency is 0.38 eV for the majority spin and 0.00 eV for the minority spin, which add in squares. In these sums the two spins have 0.24 and 0.00 states per eV and atom. With one relaxation time, the current's spin polarisation is 100%, in favour of the majority spin.", "The remaining notes are on the crystal's structure and ground state.", "The magnetic order is undecided, since the lowest states are too close to rank with confidence.", "The ground state's Fermi level lies less than 0.1 eV below a gap of about 1.2 eV, with 1 hole between them for every 36 atoms.", "The crystal comes out as a metal with its U, which suits insulators: a U favours moments, and an order of charges or orbitals that would open a gap can be missed."]}, "run_times": {"this_property": ["r²SCAN+U single point with band energies, 5 runs (36 atoms, 6×6×6 k-mesh, spin-polarised): from 80 s (bands at 40 k-points) to 5.7 min (bands at 320 k-points) on 16 vCPUs (AMD EPYC), summing to 17 min.", "BoltzTraP2, band interpolation and Boltzmann transport, 3 runs (36 atoms, 9 bands): from 3 s (90 irreducible k-points) to 4 s (226 irreducible k-points) on 4 vCPUs (AMD EPYC), summing to 11 s.", "Together these used 4.7 vCPU-hours."]}}